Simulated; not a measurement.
{"formula": "Rb5TlCl6", "space_group": "C2/m", "property": "lattice thermal conductivity", "of": {"temperature_K": 300}, "method": {"name": "the phonons' Boltzmann equation with three-phonon, four-phonon and isotope scattering, and wave-like tunnelling between branches, on forces from r²SCAN+rVV10", "program": "The DFT code, phono3py 4.13 and FourPhonon 1.3, with our own scripts for the force constants", "known_error": "In our tests near 300 K, some in PBEsol, crystals that were too anharmonic for this method or had imaginary modes came out at 0.3 to 4 times the measured value."}, "notes": ["The crystal is taken as perfectly ordered, and any mixing of its elements on one kind of site, as in a solid solution, would usually lower the conductivity, and greatly if their masses differ widely.", "An element's sites are numbered in the order in which the structure lists them.", "Wavevectors q are in the reciprocal axes of the conventional cell. After ≡ comes the shortest equivalent one.", "The vibrations are calculated without spin–orbit coupling, which can shift them with such heavy atoms.", "The remaining notes are on the crystal's structure and ground state.", "Without spin–orbit coupling, the gap in r²SCAN+rVV10 of a halide of Tl or Pb is typically about 10% too narrow.", "With spin–orbit coupling a gap in r²SCAN+rVV10 is usually too narrow, so it needn't be nearer the real one than the gap without."], "caution": "Some of these results are doubtful; see the notes after them.", "values": {"conductivity_W_per_m_K": null}, "structure": {"cell": {"a": 7.978, "b": 13.817, "c": 7.976, "beta": 109.47}, "sites": [["Rb", "2a", 0, 0, 0], ["Rb", "4g", 0, 0.3337, 0], ["Rb", "4h", 0, 0.1668, 0.5], ["Tl", "2d", 0, 0.5, 0.5], ["Cl", "4i", 0.2524, 0, 0.7477], ["Cl", "8j", 0.248, 0.3349, 0.7486]], "relaxed_in": "r²SCAN+rVV10", "starting_structure": "a calculated one from the Alexandria database"}, "ground_state": {"method": "r²SCAN+rVV10", "program": "dft", "energy_above_hull_meV_per_atom": 10, "magnetic_order": "none"}, "notes_on_the_results": {"notes": ["The conductivity isn't settled, since in displacements as large as thermal motion's at 300 K the cubic forces are 38.0% of the harmonic ones, and we trust force constants of the lattice at rest only up to 30%. Its phonons' widths are on average 7.2% of their frequencies. The fitted force constants give no imaginary phonon.", "The solution itself came to 1.07 W/(m K), as a mean over directions. That and the figures below may be far off, and count as no values. In our tests, crystals that were too anharmonic mostly came out at 0.4 to 0.9 times their measured conductivities, but CuI at 4 times. The force constants were fitted to the forces in 118 randomly displaced supercells, with Born charges found by perturbation theory with r²SCAN.", "By direction, the solution came to 1.11 W/(m K) along a, 1.01 along b and 1.15 along c, and its principal values are 0.98, 1.01 and 1.21. The lowest lies 29° from the normal to b and c.", "The heat capacity is 1.18 MJ/(m³ K). In displacements as large as classical thermal motion's, the cubic forces are 38% of the harmonic ones. The strongest bonds set that figure, which says little of a loosely held atom. Over all the modes, most of which carry little heat, the phonons' widths are on average 7.2% of their frequencies, and would be 4.4% without four-phonon scattering. Four-phonon collisions make 18% of the scattering of those that carry the heat.", "Half of the heat is carried by phonons below 27 cm⁻¹, and nine tenths below 72, in a spectrum that reaches 178. Half is carried by free paths of over 11 nm, in modes that hold 2.3% of the heat capacity. Half is carried by phonons that are faster than 1.4 km/s, and half by those that live longer than 6.2 ps. These medians follow whichever modes still carry the heat, so more scattering can raise them.", "By frequency, in steps of 10 cm⁻¹ from zero, the shares of the heat are 7, 24, 25, 12, 7, 6, 7, 5 and 3%, with 4% above 90. By branch, counted from the lowest at each wavevector, the first 6 carry 32, 21, 10, 4, 3 and 4%, and the other 30 together 26%.", "These are the 8 modes with the largest shares of the heat on this mesh of 810 wavevectors, each with its number of equivalent wavevectors, its frequency, speed and lifetime, and their joint share: branch 1 at q = (0, 1/5, 1/9), ×4, 8 cm⁻¹, 1.5 km/s, 75 ps, 1.5%; branch 1 at q = (1/9, 1/5, 0), ×4, 8 cm⁻¹, 1.4 km/s, 76 ps, 1.4%; branch 1 at q = (0, 1/5, 0), ×2, 5 cm⁻¹, 1.0 km/s, 220 ps, 1.3%; branch 3 at q = (0, 0, 1/9), ×2, 13 cm⁻¹, 2.7 km/s, 31 ps, 1.2%; branch 2 at q = (1/9, 1/5, 0), ×4, 12 cm⁻¹, 3.0 km/s, 13 ps, 1.1%; branch 3 at q = (1/9, 0, 0), ×2, 13 cm⁻¹, 2.6 km/s, 29 ps, 1.1%; branch 2 at q = (0, 1/5, 1/9), ×4, 12 cm⁻¹, 3.0 km/s, 13 ps, 1.1%; branch 2 at q = (1/9, 0, −1/9), ×2, 6 cm⁻¹, 1.0 km/s, 180 ps, 1.0%. The modes nearest Γ also stand for the longer waves that the mesh misses, so their shares, and those of the lowest frequencies, depend on the mesh. The four-phonon rates are sampled at random, so the lifetime and share of a mode that is scattered mostly that way can be far off.", "It would be 20% higher without four-phonon scattering, the same with one isotope of each element, and the same by relaxation times, which treat every collision as resisting the flow. Tunnelling between modes gives 21% of it, or 0.22 W/(m K), which is left out of the shares of the heat above. Our own correction for the longest sound waves, which phono3py's mesh samples poorly, gives 6% of the conductivity. In grains of 100 nm, whose walls scatter every phonon, it is 0.93 W/(m K), or 87% as much. That includes 0.22 W/(m K) of tunnelling, which was calculated again with the walls' scattering added to the modes' widths. Of the heat in those grains, tunnelling aside, half is carried below 31 cm⁻¹ and nine tenths below 75, and the lowest three branches carry 58%. With tunnelling, the conductivity within such a grain is 0.97 W/(m K) along a, 0.86 along b and 1.01 along c. Tunnelling isn't calculated again for the mean values without four-phonon scattering and with one isotope of each element, but is held at 0.22 W/(m K).", "By the fitted force constants, the lowest optical mode at Γ is 44 cm⁻¹, moving the atoms mostly along c, with 69% of its kinetic energy on Tl and 24% on Rb (20% on Rb3); and the lowest mode of the waves that double the cell, at the zone-boundary point q = (1, 0, 0) ≡ (0, 1, 0), is 25 cm⁻¹, with 51% of its kinetic energy on Tl, 29% on Rb (16% on Rb1) and 20% on Cl (15% on Cl1). Under 40 cm⁻¹ the fit can be off by tens of cm⁻¹, and can hide a weak instability. A mode can be low because its atoms are heavy, so these shares needn't show which atom is held most loosely.", "At 300 K its phonons are strongly damped. Heat then also shifts their frequencies, which is left out, and can change the value by a third or more. This cell is nearly made up of copies of a smaller one, whose branches it folds together, so tunnelling's share isn't settled. In our test, on structures that a learned potential relaxed and with its forces, practically pure MgO, Si and AlN in cells of 16 to 64 atoms got 11 to 25% less conductivity than in their own cells, and up to 22% of it counted as tunnelling, against under 1%.", "A separate calculation of its harmonic spectrum, by frozen waves, found no imaginary mode at its own wavevectors."]}, "run_times": {"this_property": ["Drawing of randomly displaced supercells: 1 s on 4 vCPUs (AMD EPYC).", "r²SCAN+rVV10 single point, 102 runs: from 4 s (36 atoms, 4 k-points) to 28 s (60 atoms, 4 k-points) on 16 vCPUs, summing to 24 min.", "r²SCAN+rVV10 single point, 20 runs: from 22 s to 52 s (both of those: 48 atoms, 2 k-points) on 4 vCPUs (Intel Xeon), summing to 12 min.", "r²SCAN DFPT permittivity and Born charges with their ground state (12 atoms, 3×3×3 k-mesh, further k-points of its own for the field's response): 26 s on 16 vCPUs (Intel Xeon).", "phono3py and FourPhonon, phonon Boltzmann transport with three-phonon scattering and randomly sampled four-phonon processes, after a fit of force constants to given forces (12 atoms, 810 three-phonon q-points): 6.0 min on 16 vCPUs (Intel Xeon).", "Together these used 8.9 vCPU-hours."]}}